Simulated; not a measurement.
{"formula": "CaSnGe", "space_group": "P3m1", "property": "Mössbauer parameters", "of": {"nucleus": "119Sn"}, "method": {"name": "r²SCAN", "program": "dft", "known_error": "In our tests its isomer shifts missed 27 measured ones by 0.12 mm/s on average, and its splittings were typically a quarter off, and too large for tin(II)."}, "notes": ["The parameters are for atoms at rest. Velocities are for the γ ray of 23.87 keV. The splitting has the sign of eQVzz, for the excited level's tabulated quadrupole moment Q of −132 mb (Stone, IAEA, INDC(NDS)-0833, 2021).", "The isomer shift is against CaSnO₃ or SnO₂, from the density at the nucleus by a straight line that is fitted to the measured shifts of 27 sites. How well it ranks similar crystals hasn't been tested.", "Spin–orbit coupling is left out, which can move the gradients at and beside Sn. In our tests it moved some heavy elements' by next to nothing, and Bi's in Bi₂Se₃ by over half."], "structure": {"cell": {"a": 4.228, "c": 5.194}, "sites": [["Ca", "1a", 0, 0, 0], ["Sn", "1b", "1/3", "2/3", 0.4352], ["Ge", "1c", "2/3", "1/3", 0.6665]], "relaxed_in": "r²SCAN", "starting_structure": "a calculated one from the Alexandria database"}, "values": {"sites": {"Sn": {"isomer_shift_mm_per_s": 2.06, "quadrupole_splitting_mm_per_s": 0.8, "Vzz_1e21_V_per_m2": -9.69, "asymmetry": 0, "Vzz_axis": "along c"}}}, "ground_state": {"method": "r²SCAN", "program": "dft", "energy_above_hull_meV_per_atom": 41, "magnetic_order": "none"}, "notes_on_the_results": {"notes": ["By Löwdin's projections, Sn's valence shell holds 1.41 s and 2.72 p electrons, of which the p orbital along the axis of Vzz holds 1.06 electrons, and the two across it 0.83 each on average. These counts move charge from anions to cations, so they compare only between sites with like neighbours, and to about 0.03 electron. In our tests such counts followed large changes of a gradient, but not always those of about 10%. In a few test crystals an s electron was worth about +3.6 mm/s of shift, and a p electron −0.4."]}, "run_times": {"this_property": ["r²SCAN single point with electric field gradients (3 atoms, 13,122 k-points): 18 s on 16 vCPUs (AMD EPYC).", "r²SCAN single point with electric field gradients (3 atoms, 5,808 k-points): 36 s on 4 vCPUs (AMD EPYC).", "r²SCAN single point (3 atoms, 3,159 k-points): 25 s on 4 vCPUs (AMD EPYC).", "Together these used 8.9 vCPU-minutes."]}}